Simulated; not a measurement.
{"formula": "NiAlTeO6", "space_group": "P4_2nm", "property": "orbital make-up of the electronic states", "method": {"name": "r²SCAN+U (U = 2.4 eV on Ni), with Löwdin's projections of the states", "program": "our DFT code", "known_error": "In our tests on eleven compounds of Cr to Ni, VASP's U, which acts on other orbitals than our DFT code's, gave the d states 1 to 9 points more of the valence edge, in one made the lowest empty state another band's, and moved the d states' centre up by up to 0.4 eV and the anion's p down by up to 0.6 in the five where those were compared, while another choice of orbitals often changes a share by 10 to 60% of itself."}, "notes": ["Our DFT code projects the states on free atoms' orbitals, made orthogonal by Löwdin's method, and our own script averages over energy, so counts and shares are approximate.", "A shell's centre is the mean energy of the middle 80% of its filled states, over all its element's atoms, and its marks are the means around their 10% and 90% points. Its count includes its share of the bonds, so a formally empty shell has one too.", "What a shell has below the lowest energy that is counted, as in the 2s bands of N, O and F, is left out, so its count can be short.", "Energies are from the valence-band top, and states are counted down to −12 eV, or −17 for Te 5s. A shell may have gaps between its marks, so its centre is a mean and needn't be a level. Weight in a distant band can pull a mark far out, and the centre too.", "The U lowers the filled states of the shell that it acts on and raises the empty ones, so these figures depend on its size.", "The shares of the highest filled and the lowest empty state are means over any states that are degenerate with them. Those within 0.3 eV can differ, since a flatter band nearby can outweigh that state.", "The rest of the states lies in shells that aren't named, such as most elements' outer s, or in no orbital, as between the atoms. Most metals' empty p shells aren't projected on, so their neighbours' counts and shares take in part of that weight.", "These states are calculated without spin–orbit coupling, which would split Te 5p.", "The remaining notes are on the crystal's structure and ground state.", "In our tests on oxides, the gap in r²SCAN with a U missed measured ones by 0.5 eV on average, and was about as often too wide as too narrow.", "r²SCAN+U can choose the wrong magnetic order, or give one to a crystal that really has none."], "caution": "The crystal's structure or ground state is in some doubt; see the notes after the results.", "structure": {"cell": {"a": 4.54, "c": 8.668}, "sites": [["Ni", "2a", 0, 0, 0], ["Al", "2a", 0, 0, 0.3308], ["Te", "2a", 0, 0, 0.6631], ["O", "4c", 0.1888, 0.1888, 0.4963], ["O", "4c", 0.1926, 0.1926, 0.1693], ["O", "4c", 0.194, 0.194, 0.8323]], "relaxed_in": "r²SCAN+U (U = 2.4 eV on Ni)", "starting_structure": "a calculated one from the Alexandria database"}, "values": {"filled_shells": {"Ni 3d": {"electrons_per_atom": 8.0, "centre_eV": -3.35, "lower_mark_eV": -5.6, "upper_mark_eV": -1.1}, "Al 3p": {"electrons_per_atom": 0.6, "centre_eV": -4.69, "lower_mark_eV": -7.5, "upper_mark_eV": -2.3}, "Te 5s": {"electrons_per_atom": 0.7, "centre_eV": -10.23, "lower_mark_eV": -10.6, "upper_mark_eV": -7.5}, "Te 5p": {"electrons_per_atom": 1.3, "centre_eV": -6.05, "lower_mark_eV": -7.4, "upper_mark_eV": -3.4}, "O 2p": {"electrons_per_atom": 5.0, "centre_eV": -3.22, "lower_mark_eV": -6.7, "upper_mark_eV": -0.9}}, "shares_within_0.3_eV_of_the_valence_band_top_percent": {"O 2p": 71, "Ni 3d": 24, "the rest": 4}, "shares_within_0.3_eV_of_the_conduction_band_bottom_percent": {"O 2p": 54, "Ni 3d": 40, "Te 5p": 1, "Al 3p": 1, "the rest": 4}, "shares_of_the_highest_filled_state_percent": {"O 2p": 98, "Ni 3d": 1}, "shares_of_the_lowest_empty_state_percent": {"O 2p": 50, "Ni 3d": 41, "Te 5p": 2, "Al 3p": 1, "the rest": 5}}, "ground_state": {"method": "r²SCAN+U", "program": "our DFT code", "energy_above_hull_meV_per_atom": 57, "magnetic_order": "antiferromagnetic"}, "notes_on_the_results": {"notes": ["The remaining notes are on the crystal's structure and ground state.", "Against the structure on which the magnetic orders were first compared, the lowest one's relaxation strains the crystal by up to 1.7%.", "The electrons with a U may settle in several states, and this is the lowest that a search found in this cell."]}, "run_times": {"this_property": ["Our DFT code, r²SCAN+U single point with density of states (36 atoms, 112 k-points, 504-point k-mesh for the density of states, spin-polarised): 6.3 min on 16 vCPUs (AMD EPYC)."]}}